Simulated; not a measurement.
{"formula": "Cs4Pa3UO12", "space_group": "Im-3m", "property": "relaxed structure and formation energy", "method": {"name": "r²SCAN", "program": "dft", "known_error": "On compounds of Pa to Cm in our tests, with or without rVV10, it missed over 50 measured formation enthalpies by 0.07 to 0.08 eV per atom and 147 volumes by 2.2% on average. Its competing phases and elements may have used any of our builds. Put on one zero, their energies agreed within 0.13 meV per atom in nine of ten, but about one magnetic run in fifty ended in another state."}, "notes": ["A learned potential took the relaxation's first steps, and DFT finished it. No distortion of lower symmetry was looked for, except any that an order of spins or orbitals brings, so the crystal may be unstable against one.", "The values with spin–orbit coupling rest on a further run, with no atom moved and the spins started along c. All the others leave it out. With Pa to Cm we haven't tested the coupling's effect on the formation energy against measurement, and it can differ much between functionals and between programs.", "The hull is built from a list of measured and predicted phases of these elements, in the same method. Most of those were relaxed by a learned potential and then loosely by DFT, which in a few left the potential's cell as it was.", "In our tests the cohesive energies of Th to Cm missed by up to 1 eV per atom.", "A label such as O1 counts that element's sites, in the structure's order.", "The formation energy is relative to bcc Cs, tetragonal Pa, α-U and O₂ molecules.", "Our list of phases has no other structure of this formula, so none was compared.", "Few compounds of Pa have been made, so a missing competing phase is likelier than usual.", "A partly filled 5f shell has several states in r²SCAN, and a calculation can end in one that is up to 0.1 eV per atom above the lowest, with another gap and another ranking of the magnetic orders.", "The moments on uranium are the spins alone, without the orbital moment, which opposes the spin and is usually as large or larger. The real moments on uranium, and their order, may be quite different, or they may vanish.", "Protactinium and uranium have no stable isotopes, so this crystal is radioactive.", "With spin–orbit coupling a gap in r²SCAN is usually too narrow, so it needn't be nearer the real one than the gap without.", "r²SCAN can choose the wrong magnetic order, or give one to a crystal that really has none."], "caution": "Some of these results are doubtful; see the notes after them.", "values": {"formation_energy_eV_per_atom": -3.25, "energy_above_hull_meV_per_atom": 4, "cohesive_energy_eV_per_atom": 6.32, "band_gap_eV": 1.8, "density_g_per_cm3": 7.96, "volume_Å3_per_atom": 17.26, "magnetic_order": "ferromagnetic", "kind_of_order_is_decided_in_this_method": false, "net_moment_μB_per_formula_unit": 1.0, "formation_energy_with_spin_orbit_eV_per_atom": -3.27, "band_gap_with_spin_orbit_eV": 1.4, "dimensions_of_bonding": 3, "is_polar": false, "nearest_neighbours_Å": {"U–O": 2.2, "Pa–O": 2.21, "Cs–O": 3.12}, "neighbours": {"Cs": "12 O at 3.12 Å [CsO₁₂ cuboctahedron]", "Pa": "6 O (4 at 2.21 and 2 at 2.22 Å) [PaO₆ octahedron]", "U": "6 O at 2.20 Å [UO₆ octahedron]", "O1": "2 Pa at 2.21 Å (180° apart) and 4 Cs at 3.12 Å", "O2": "1 U at 2.20 Å, 1 Pa at 2.22 Å and 4 Cs at 3.12 Å"}, "shortest_distances_of_other_pairs_Å": {"Cs–Pa": 3.83, "Cs–U": 3.83}, "lowest_mixture_of_other_formulas": [{"formula": "CsPaO3", "space_group": "Fd-3m", "share_of_atoms": 0.75, "formation_energy_eV_per_atom": -3.303, "structure_is_from": "our own calculations"}, {"formula": "CsUO3", "space_group": "Pm-3m", "share_of_atoms": 0.25, "formation_energy_eV_per_atom": -3.106, "structure_is_from": "the Materials Project"}], "energy_above_that_mixture_meV_per_atom": 4}, "structure": {"cell": {"a": 8.838}, "sites": [["Cs", "8c", 0.25, 0.25, 0.25], ["Pa", "6b", 0, 0.5, 0.5], ["U", "2a", 0, 0, 0], ["O", "12d", 0.25, 0, 0.5], ["O", "12e", 0.2486, 0, 0]], "relaxed_in": "r²SCAN", "before_relaxation": {"source": "a calculated one from the Alexandria database", "space_group": "Im-3m", "cell": {"a": 8.891}, "sites": [["Cs", "8c", 0.25, 0.25, 0.25], ["Pa", "6b", 0, 0.5, 0.5], ["U", "2a", 0, 0, 0], ["O", "12d", 0.25, 0, 0.5], ["O", "12e", 0.2486, 0, 0]]}}, "notes_on_the_results": {"notes": ["Another state ties with parallel spins, which are shown by convention.", "Through its 6 O, Pa shares corners with 4 Pa (Pa–O–Pa 180°) and 2 U. Through its 6 O, U shares corners with 6 Pa. That count leaves out Cs.", "The magnetic order is undecided, since the lowest states are too close to rank with confidence. The spins lie 7.7 Å or more apart and hardly couple, so they would be paramagnetic at all but the lowest temperatures.", "Whether the band gap is direct is left open, since the calculated cell is nearly 4 copies of a smaller one, whose bands it folds together. r²SCAN puts the filled 5f levels of uranium too high and the empty ones too low, so the real gap may be much wider than r²SCAN's, as it was by 1.5 to 2 eV in our tests of three dioxides."]}, "run_times": {"relaxation_and_ground_state": ["The learned potential PET-OMat, first guess at the structure, which DFT may not use (20 atoms): 10 s on 4 vCPUs (AMD EPYC).", "r²SCAN single point, 6 runs: from 13 s (20 atoms, 3×3×3 k-mesh, spin-polarised, light settings) to 40 s (20 atoms, 3×3×3 k-mesh, spin-polarised) on 4 vCPUs (Intel Xeon), summing to 2.5 min.", "r²SCAN single point, 3 runs (spin-polarised): from 12 s (20 atoms, 6×6×6 k-mesh) to 42 s (40 atoms, 108 k-points) on 16 vCPUs, summing to 78 s.", "r²SCAN relaxation (20 atoms, 3×3×3 k-mesh, spin-polarised, 5 steps): 53 s on 16 vCPUs (Intel Xeon).", "r²SCAN single point with band energies, 2 runs (20 atoms, 6×6×6 k-mesh, spin-polarised): 11 s (bands at 19 k-points) and 14 s (bands at 4 k-points) on 16 vCPUs (AMD EPYC).", "r²SCAN single point with band energies (20 atoms, 3×3×3 k-mesh, bands at 9 k-points, spin-polarised): 21 s on 4 vCPUs (Intel Xeon).", "r²SCAN+SOC single point with band energies, 2 runs (20 atoms, 3×3×3 k-mesh): 18 s (bands at 9 k-points) and 25 s (with a search for the band edges over many further k-points) on 16 vCPUs.", "Together these used 65 vCPU-minutes."]}}